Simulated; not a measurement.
{"material": "amorphous SiO₂/largely crystalline HfO₂ with an oxide layer of 50% Ba and 50% Rb", "family": "dipole layers between amorphous silica and largely crystalline hafnia", "design": {"dopant": "Ba", "codopant": "Rb", "share": 50}, "added_cations_1e14_per_cm2": {"Ba": 3.63, "Rb": 3.63}, "method": "Learned potentials made this structure. NEP89 quenched the two films, and PET-MAD relaxed them, and then, with every mass set to 25 u, melted the middle of the stack at 5000 K, held it at 3200 K for 4.5 ps, cooled it to 1400 K in 9 ps and then to 100 K, and relaxed it. r²SCAN at 500 eV (PAW, Γ point, dipole correction) then relaxed it for up to 12 steps, towards 0.12 eV/Å. Atoms tagged 0 stayed where the potentials put them, and those tagged 2 moved as one body. The undoped stacks' and crystalline oxides' values were calculated beforehand in the DFT code, with the same PAW files. A threshold shift is the vacuum step of a blank, which is the same stack with a layer of HfO₂, less this stack's.", "check_against_measurements": "This method missed its check: for six elements, differences between mean shifts were 0.32 V off, where 0.25 was allowed and predicting no change gives 0.44. That supports a large change's direction, and not its size. The other quantities are unchecked. No measured shift was compared for Ba. No measured shift was compared for Rb.", "limits": "There is no silicon channel, gate metal or fixed charge, and the layer was put at the interface by hand. The potentials have no explicit long-range electrostatics. PET-MAD's energies favour large dipoles more than r²SCAN's do, so it probably exaggerates differences between layers. The slab's free faces can set its gap. The melt's height is fixed by an assumed volume for each oxide, which the added thickness mostly repeats.", "note": "This is one small glass. Its step scatters from glass to glass by 0.6 to 1.2 V, depending on the layer, so only the mean of many is a prediction. A state's shares are as the DFT code divides it among the atoms, and another division would give other shares.", "zero_of_the_shifts": "The blank only adds HfO₂ to HfO₂, which should shift nothing, yet its vacuum step lies 0.26 ± 0.05 V from that of the stack with no layer, for an unknown cause. So the zero of these shifts is unsure by about that much, and those from the blank were mostly more negative than the measured ones.", "threshold_shift_of_all_cells_V": {"mean": -1.64, "standard_error": 0.106, "cells": 126, "mean_from_the_stack_with_no_layer": -1.378}, "r2SCAN": {"vacuum_step_hafnia_less_silica_eV": -1.017, "slab_gap_eV": 3.736, "highest_filled_state_shares": {"O": 0.93, "Si": 0.05, "Hf": 0.0, "Ba": 0.0, "Rb": 0.02}, "lowest_empty_state_shares": {"O": 0.41, "Si": 0.0, "Hf": 0.55, "Ba": 0.02, "Rb": 0.02}, "threshold_shift_V": -0.483, "largest_force_left_eV_per_angstrom": 0.114, "dopants": {"Ba": {"effective_coordination_number": 5.23, "oxygen_bond_angstrom": 2.642, "share_of_its_oxygens_on_Si": 0.5, "share_of_its_oxygens_on_Hf": 0.56}, "Rb": {"effective_coordination_number": 5.75, "oxygen_bond_angstrom": 2.885, "share_of_its_oxygens_on_Si": 0.57, "share_of_its_oxygens_on_Hf": 0.52}}, "Si_O_Si_bridges": 44, "oxygens_on_one_Si": 8, "O_O_bonds": 0}, "structure_from_the_learned_potentials": {"cell_angstrom": [10.5, 10.5, 30.0], "elements": "O Si O O O O Si O O O Si O O O Si O O Si O Si O Si O O O Si O Si Si O Si Si O O O O Si O O O O O Si O O O O O Si Si Si Si O O O O O O O O Si O O Si Si Si O O Si O Si O O Hf O Hf Hf Hf Hf O Hf O Hf Hf O O Hf O Hf O Hf O Hf O O Hf O O O Hf O Hf O O O O O O O O O O Hf O O O O O O O O O O O Hf Hf Hf O Hf O O Hf O O O O Hf O Hf O Hf O O O Ba O Ba Rb O Rb O O Ba Ba Rb O O Rb", "tags": "01010000100110100100010101110100001000111101111011010101101111101001001111221122122112121211222211111221222112212122211112221221111212111222212111111111111111", "positions_angstrom": [[2.121, 7.28, 5.479], [6.821, 9.628, 9.81], [10.264, 1.556, 8.214], [4.966, 0.647, 15.711], [2.691, 8.242, 7.968], [8.355, 8.876, 7.033], [4.831, 10.38, 6.362], [0.05, 10.174, 6.253], [6.955, 0.554, 13.814], [6.27, 8.581, 8.601], [0.687, 0.964, 6.99], [2.451, 7.94, 12.429], [1.372, 2.319, 10.148], [10.127, 7.461, 5.85], [1.448, 6.964, 11.754], [0.096, 8.623, 8.266], [5.405, 4.219, 6.629], [5.611, 4.672, 10.175], [1.073, 3.748, 7.819], [0.381, 2.865, 8.973], [3.674, 9.359, 5.784], [9.263, 3.436, 11.199], [3.021, 3.514, 5.956], [8.114, 9.17, 10.541], [0.8, 4.905, 5.495], [5.274, 4.163, 14.217], [4.121, 4.888, 13.307], [5.507, 0.992, 14.18], [0.868, 6.426, 6.063], [6.709, 4.44, 13.527], [1.425, 3.586, 6.243], [3.498, 0.993, 8.585], [4.831, 1.484, 5.888], [4.603, 10.494, 7.955], [6.932, 0.736, 9.308], [6.742, 6.724, 6.872], [9.913, 8.779, 6.803], [4.023, 2.496, 8.187], [3.542, 0.72, 10.217], [2.587, 2.929, 12.421], [8.281, 2.126, 11.152], [7.961, 6.694, 13.267], [6.857, 8.356, 7.115], [4.18, 4.246, 10.771], [2.006, 5.4, 11.743], [9.734, 3.734, 9.68], [6.6, 3.479, 9.711], [1.055, 6.288, 7.681], [3.201, 4.391, 12.064], [7.358, 5.445, 12.452], [1.317, 7.613, 8.571], [9.573, 6.876, 13.748], [0.813, 2.128, 5.84], [10.437, 6.939, 12.368], [2.126, 0.716, 7.733], [4.361, 0.372, 13.016], [1.102, 0.786, 12.552], [6.137, 9.443, 6.119], [6.266, 5.718, 11.264], [1.362, 7.294, 10.124], [4.689, 0.502, 11.403], [10.471, 3.08, 12.181], [5.66, 1.8, 11.353], [5.452, 5.758, 7.242], [6.887, 1.996, 10.318], [3.242, 7.932, 6.451], [4.287, 6.706, 6.635], [5.547, 9.711, 10.904], [4.372, 2.923, 6.644], [5.309, 5.519, 8.849], [1.27, 2.155, 11.793], [10.022, 5.65, 14.729], [3.532, 0.846, 18.112], [9.641, 10.349, 19.792], [2.564, 3.379, 22.5], [4.314, 4.793, 22.986], [5.765, 3.366, 20.253], [9.644, 3.413, 20.324], [4.314, 10.04, 22.999], [6.068, 5.905, 22.706], [6.001, 10.005, 20.023], [9.563, 3.375, 22.504], [0.814, 4.79, 22.986], [3.418, 8.03, 20.469], [9.237, 8.709, 18.878], [2.564, 0.653, 22.703], [3.887, 5.244, 17.114], [4.313, 8.666, 24.471], [3.876, 9.25, 17.428], [7.81, 3.418, 24.459], [5.644, 1.58, 17.541], [7.744, 4.254, 20.717], [9.565, 2.124, 24.088], [2.563, 8.627, 22.516], [4.31, 3.421, 24.457], [0.815, 10.039, 22.999], [2.458, 5.115, 15.757], [7.81, 9.958, 20.841], [2.566, 9.014, 18.972], [2.554, 4.1, 20.196], [6.131, 1.483, 19.577], [7.816, 4.791, 22.989], [0.814, 6.225, 24.517], [5.823, 9.998, 18.005], [4.315, 0.982, 24.516], [6.061, 3.381, 22.502], [6.062, 8.628, 22.516], [0.686, 4.709, 20.903], [9.67, 4.002, 18.409], [0.815, 0.981, 24.518], [0.817, 3.419, 24.457], [0.893, 10.139, 20.783], [2.564, 7.372, 24.095], [10.339, 0.509, 17.942], [7.82, 6.225, 24.52], [9.564, 0.648, 22.708], [6.066, 0.653, 22.706], [0.201, 6.428, 17.374], [7.492, 1.914, 16.962], [8.89, 1.753, 19.615], [5.224, 8.094, 19.775], [9.565, 5.903, 22.702], [9.562, 8.624, 22.515], [4.314, 6.226, 24.515], [0.576, 4.892, 16.279], [7.813, 10.038, 23.001], [6.064, 2.129, 24.087], [4.229, 7.208, 17.177], [2.575, 0.891, 19.888], [2.521, 4.298, 18.246], [5.332, 3.635, 18.251], [2.565, 2.129, 24.085], [2.668, 9.501, 15.98], [2.563, 5.905, 22.701], [4.462, 4.763, 20.876], [1.192, 2.367, 19.998], [9.376, 2.191, 17.497], [7.814, 0.98, 24.521], [9.566, 7.371, 24.095], [0.814, 8.666, 24.471], [6.066, 7.374, 24.097], [2.676, 6.336, 20.006], [7.81, 8.665, 24.473], [5.007, 2.582, 14.199], [0.256, 6.948, 19.765], [3.809, 2.406, 20.358], [0.27, 8.813, 16.597], [7.511, 6.647, 16.432], [9.525, 8.28, 14.502], [7.476, 7.022, 20.47], [8.585, 4.76, 11.717], [0.127, 2.886, 16.092], [2.292, 1.36, 14.915], [9.062, 10.142, 12.62], [4.269, 7.88, 14.171], [5.275, 4.806, 15.684], [4.132, 10.171, 20.884], [4.176, 7.589, 10.291]]}, "structure_after_r2SCAN": {"cell_angstrom": [10.5, 10.5, 30.0], "elements": "O Si O O O O Si O O O Si O O O Si O O Si O Si O Si O O O Si O Si Si O Si Si O O O O Si O O O O O Si O O O O O Si Si Si Si O O O O O O O O Si O O Si Si Si O O Si O Si O O Hf O Hf Hf Hf Hf O Hf O Hf Hf O O Hf O Hf O Hf O Hf O O Hf O O O Hf O Hf O O O O O O O O O O Hf O O O O O O O O O O O Hf Hf Hf O Hf O O Hf O O O O Hf O Hf O Hf O O O Ba O Ba Rb O Rb O O Ba Ba Rb O O Rb", "tags": "01010000100110100100010101110100001000111101111011010101101111101001001111221122122112121211222211111221222112212122211112221221111212111222212111111111111111", "positions_angstrom": [[2.121, 7.28, 5.479], [6.823, 9.619, 9.797], [10.264, 1.556, 8.214], [4.815, 0.449, 15.6], [2.691, 8.242, 7.968], [8.355, 8.876, 7.033], [4.831, 10.38, 6.362], [0.05, 10.174, 6.253], [6.87, 0.527, 13.758], [6.27, 8.581, 8.601], [0.687, 0.964, 6.99], [2.454, 7.784, 12.43], [1.383, 2.3, 10.117], [10.127, 7.461, 5.85], [1.429, 6.854, 11.726], [0.096, 8.623, 8.266], [5.405, 4.219, 6.629], [5.596, 4.619, 10.141], [1.073, 3.748, 7.819], [0.381, 2.865, 8.973], [3.674, 9.359, 5.784], [9.264, 3.381, 11.195], [3.021, 3.514, 5.956], [8.12, 9.153, 10.512], [0.8, 4.905, 5.495], [5.207, 4.122, 14.178], [4.103, 4.802, 13.196], [5.416, 0.926, 14.139], [0.868, 6.426, 6.063], [6.677, 4.358, 13.542], [1.425, 3.586, 6.243], [3.498, 0.993, 8.585], [4.831, 1.484, 5.888], [4.603, 10.494, 7.955], [6.925, 0.713, 9.267], [6.742, 6.724, 6.872], [9.913, 8.779, 6.803], [4.023, 2.496, 8.187], [3.525, 0.706, 10.203], [2.585, 2.843, 12.374], [8.284, 2.074, 11.102], [7.92, 6.634, 13.238], [6.857, 8.356, 7.115], [4.156, 4.152, 10.68], [1.973, 5.289, 11.625], [9.738, 3.731, 9.688], [6.608, 3.452, 9.656], [1.055, 6.288, 7.681], [3.174, 4.302, 11.97], [7.326, 5.364, 12.457], [1.317, 7.613, 8.571], [9.546, 6.837, 13.692], [0.813, 2.128, 5.84], [10.415, 6.791, 12.312], [2.126, 0.716, 7.733], [4.298, 0.381, 12.949], [1.088, 0.698, 12.47], [6.137, 9.443, 6.119], [6.233, 5.629, 11.27], [1.369, 7.278, 10.115], [4.684, 0.5, 11.364], [10.47, 2.998, 12.165], [5.663, 1.791, 11.31], [5.452, 5.758, 7.242], [6.888, 1.974, 10.271], [3.242, 7.932, 6.451], [4.287, 6.706, 6.635], [5.548, 9.707, 10.884], [4.372, 2.923, 6.644], [5.309, 5.519, 8.849], [1.267, 2.08, 11.747], [9.947, 5.68, 14.765], [3.243, 0.938, 17.781], [9.262, 10.346, 19.53], [2.144, 3.406, 22.242], [3.895, 4.82, 22.728], [5.351, 3.429, 20.021], [9.217, 3.442, 20.064], [3.894, 10.067, 22.741], [5.649, 5.932, 22.447], [5.596, 10.086, 19.879], [9.143, 3.402, 22.246], [0.394, 4.818, 22.728], [2.917, 8.156, 20.174], [8.861, 8.692, 18.654], [2.144, 0.68, 22.445], [3.69, 5.303, 16.94], [3.893, 8.694, 24.213], [3.674, 9.294, 17.176], [7.39, 3.445, 24.2], [5.386, 1.606, 17.349], [7.336, 4.31, 20.461], [9.145, 2.152, 23.829], [2.144, 8.654, 22.258], [3.891, 3.448, 24.198], [0.395, 10.066, 22.741], [2.334, 5.208, 15.552], [7.427, 9.991, 20.604], [2.212, 9.166, 18.626], [2.13, 4.15, 19.917], [5.768, 1.562, 19.404], [7.396, 4.818, 22.731], [0.394, 6.252, 24.258], [5.581, 10.075, 17.885], [3.895, 1.009, 24.258], [5.642, 3.408, 22.244], [5.642, 8.655, 22.258], [0.271, 4.706, 20.646], [9.263, 4.022, 18.149], [0.395, 1.008, 24.259], [0.397, 3.446, 24.198], [0.516, 10.119, 20.513], [2.145, 7.399, 23.837], [10.042, 0.484, 17.723], [7.4, 6.252, 24.261], [9.144, 0.675, 22.45], [5.646, 0.68, 22.447], [0.04, 6.382, 17.422], [7.206, 2.004, 16.73], [8.542, 1.76, 19.357], [4.74, 8.213, 19.558], [9.146, 5.93, 22.443], [9.143, 8.652, 22.256], [3.894, 6.253, 24.257], [0.539, 4.862, 16.344], [7.393, 10.066, 22.743], [5.645, 2.156, 23.828], [4.014, 7.253, 17.012], [2.192, 0.944, 19.523], [2.127, 4.353, 17.94], [4.986, 3.703, 18.022], [2.145, 2.156, 23.827], [2.473, 9.446, 15.725], [2.143, 5.932, 22.442], [4.026, 4.817, 20.614], [0.806, 2.409, 19.657], [9.11, 2.188, 17.261], [7.395, 1.007, 24.263], [9.146, 7.398, 23.837], [0.395, 8.693, 24.213], [5.646, 7.401, 23.838], [2.224, 6.426, 19.749], [7.39, 8.692, 24.214], [4.952, 2.535, 14.328], [-0.237, 7.036, 19.819], [3.394, 2.469, 20.05], [0.104, 8.712, 16.501], [7.636, 5.933, 16.412], [9.521, 8.302, 14.316], [6.918, 7.0, 20.016], [8.554, 4.664, 11.75], [-0.015, 2.883, 15.988], [2.144, 1.317, 14.863], [9.034, 10.156, 12.58], [4.344, 7.841, 14.08], [5.137, 4.892, 15.577], [3.678, 10.269, 20.636], [4.168, 7.569, 10.311]]}, "run_times": ["melt and quench of 2 cells with the learned potential PET-MAD, 64 runs (158 atoms): 2,030 to 7,822 s each on 4 vCPUs (AMD EPYC, Intel Xeon).", "r²SCAN relaxation, 126 runs (158 atoms): 132 to 1,208 s each on 16 vCPUs (AMD EPYC, Intel Xeon).", "HSE06 single point, 4 runs (158 atoms): 403 to 913 s each on 16 vCPUs (AMD EPYC, Intel Xeon)."]}